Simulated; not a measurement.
{"formula": "LaTaN2", "space_group": "R-3m", "property": "plasma frequency and Fermi velocity", "method": {"name": "r²SCAN", "program": "The DFT code and BoltzTraP2 26.3.1", "known_error": "In our tests on 28 metals, its plasma frequencies missed the measured ones by 13% in the median and were mostly too high, most of all in the magnets Fe and FeSn, at 1.7 and 2.6 times the measured."}, "notes": ["BoltzTraP2 interpolated the bands from 1030 irreducible k-points. The sums over the Fermi surface are at 300 K, without spin–orbit coupling. The plasma frequency is Drude's, unscreened. All electrons are taken to have one mean free path λ, which isn't calculated. Correlations that make electrons heavier are left out."], "values": {"plasma_frequency_eV": 5.37, "rms_fermi_velocity_1e5_m_per_s": 6.49, "resistivity_times_mean_free_path_1e-16_ohm_m2": 12.3, "lowest_plasma_frequency_eV": 4.69, "highest_plasma_frequency_eV": 6.52, "resistivity_times_mean_free_path_along_best_axis_1e-16_ohm_m2": 9.06, "resistivity_times_mean_free_path_along_worst_axis_1e-16_ohm_m2": 14.9}, "structure": {"cell": {"a": 3.255, "c": 17.569}, "sites": [["La", "3a", 0, 0, 0], ["Ta", "3b", 0, 0, 0.5], ["N", "6c", 0, 0, 0.2296]], "relaxed_in": "r²SCAN", "starting_structure": "a calculated one from the Alexandria database"}, "ground_state": {"method": "r²SCAN", "program": "dft", "energy_above_hull_meV_per_atom": 119, "magnetic_order": "none"}, "notes_on_the_results": {"notes": ["The plasma frequency is 4.69 eV in the ab plane and 6.52 along c, with a root mean square of 5.37. On their own k-mesh, these sums have 0.35 states per eV and atom at the Fermi level.", "The resistivity times λ is 14.9 × 10⁻¹⁶ Ω m² in the ab plane and 9.06 along c, with a harmonic mean of 12.3.", "The remaining notes are on the crystal's structure and ground state.", "Another structure of this formula, one from Alexandria in space group Pnma, lies 65 meV per atom below the crystal."]}, "run_times": {"this_property": ["r²SCAN single point with band energies, 5 runs (4 atoms, 864 k-points): from 14 s (bands at 144 k-points) to 22 s (bands at 1,030 k-points) on 4 vCPUs (Intel Xeon), summing to 92 s.", "BoltzTraP2, band interpolation and Boltzmann transport, 3 runs (4 atoms, 4 bands): from 12 s (144 irreducible k-points) to 17 s (1,030 irreducible k-points) on 4 vCPUs (AMD EPYC), summing to 44 s.", "Together these used 9.1 vCPU-minutes."]}}